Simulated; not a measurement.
{"material": "amorphous SiO₂/largely crystalline HfO₂ with an oxide layer of 50% W and 50% Zr, at 10.9×10¹⁴ cations/cm²", "family": "thinner and thicker dipole layers between amorphous silica and largely crystalline hafnia", "design": {"dopant": "Zr", "codopant": "W", "share": 50, "cations": 12}, "added_cations_1e14_per_cm2": {"W": 5.44, "Zr": 5.44}, "method": "Learned potentials made this structure. NEP89 quenched the two films, and PET-MAD relaxed them, and then, with every mass set to 25 u, melted the middle of the stack at 5000 K, held it at 3200 K for 4.5 ps, cooled it to 1400 K in 9 ps and then to 100 K, and relaxed it. r²SCAN at 500 eV (PAW, Γ point, dipole correction) then relaxed it for up to 12 steps, towards 0.12 eV/Å. Atoms tagged 0 stayed where the potentials put them, and those tagged 2 moved as one body. The undoped stacks' and crystalline oxides' values were calculated beforehand in the DFT code, with the same PAW files. A threshold shift is the vacuum step of a blank, which is the same stack with a layer of HfO₂, less this stack's. The blank's layer has as many cations as this one. What HSE06 adds to the blank is taken from a blank with eight. No cell was tested for whether bonds still join the silica to the hafnia.", "check_against_measurements": "At this dose the method failed its check. With La, Al and Y, mean shifts from the blank were 0.37 V off, where predicting no shift gives 0.29, though the three came out in the measured order. From the stack with no layer, which wasn't the check's zero, they were 0.20 V off. The measured values were interpolated or scaled from other doses, and the other elements and quantities are unchecked at this one. No measured shift was compared for W. No measured shift was compared for Zr.", "limits": "There is no silicon channel, gate metal or fixed charge, and the layer was put at the interface by hand. The potentials have no explicit long-range electrostatics. PET-MAD's energies favour large dipoles more than r²SCAN's do, so it probably exaggerates differences between layers. The slab's free faces can set its gap. The melt's height is fixed by an assumed volume for each oxide, which the added thickness mostly repeats.", "note": "This is one small glass. Its step scatters from glass to glass by 0.6 to 1.2 V, depending on the layer, so only the mean of many is a prediction. A state's shares are as the DFT code divides it among the atoms, and another division would give other shares.", "zero_of_the_shifts": "The blank only adds HfO₂ to HfO₂, which should shift nothing, yet its vacuum step lies 0.41 ± 0.05 V from that of the stack with no layer, for an unknown cause. So the zero of these shifts is unsure by about that much, and those from the blank were mostly more negative than the measured ones. This layer's mean shift is negative from the blank and positive from the stack with no layer, so the calculation doesn't show which way it moves a threshold.", "threshold_shift_of_all_cells_V": {"mean": -0.16, "standard_error": 0.068, "cells": 128, "mean_from_the_stack_with_no_layer": 0.25}, "r2SCAN": {"vacuum_step_hafnia_less_silica_eV": -1.717, "slab_gap_eV": 3.291, "highest_filled_state_shares": {"O": 0.95, "Si": 0.0, "Hf": 0.04, "W": 0.0, "Zr": 0.0}, "lowest_empty_state_shares": {"O": 0.37, "Si": 0.01, "Hf": 0.0, "W": 0.56, "Zr": 0.06}, "threshold_shift_V": -0.115, "largest_force_left_eV_per_angstrom": 0.465, "dopants": {"W": {"effective_coordination_number": 4.5, "oxygen_bond_angstrom": 1.837, "share_of_its_oxygens_on_Si": 0.08, "share_of_its_oxygens_on_Hf": 0.24}, "Zr": {"effective_coordination_number": 5.45, "oxygen_bond_angstrom": 2.084, "share_of_its_oxygens_on_Si": 0.08, "share_of_its_oxygens_on_Hf": 0.42}}, "Si_O_Si_bridges": 46, "oxygens_on_one_Si": 4, "O_O_bonds": 0}, "structure_from_the_learned_potentials": {"cell_angstrom": [10.5, 10.5, 32.0], "elements": "O Si O Si O O O Si Si Si Si O O O O O O O Si O O O O O O O O Si Si O O O Si Si Si Si O O O O O Si O Si Si O O Si O O O Si Si Si O O Si O O O O O O O O O O Si Si O O Si O O O Hf Hf O O O O Hf Hf O O Hf O O O Hf Hf O Hf O O O O O O Hf Hf Hf O Hf Hf O O O O O O O O O Hf Hf Hf O O O O Hf Hf O O O Hf O O Hf O Hf Hf O Hf O O O O Hf O O O O O O W O W O Zr O Zr O W O O O O O O Zr O O O O O Zr O O W O O O Zr W O O W O O O Zr O O O", "tags": "000111001000100001110011001000101100001100001110000111111100111110111110122111221122221221111121112222111211111111122221222222111121212122122222111111111111111111111111111111111111111111", "positions_angstrom": [[5.39, 8.342, 5.942], [2.246, 3.444, 6.025], [2.34, 6.485, 8.009], [3.607, 8.847, 11.065], [9.1, 5.312, 10.767], [6.416, 8.563, 12.743], [1.194, 2.421, 5.308], [0.856, 8.887, 6.524], [7.846, 4.541, 10.15], [4.861, 2.137, 6.64], [2.404, 6.354, 6.38], [0.125, 1.775, 7.633], [9.724, 10.028, 10.36], [1.341, 10.381, 6.086], [5.27, 7.155, 8.257], [6.27, 3.005, 6.652], [5.158, 4.375, 8.5], [3.114, 3.895, 10.064], [2.05, 0.991, 11.158], [5.337, 6.182, 13.274], [3.773, 2.955, 5.733], [7.704, 4.504, 8.536], [8.925, 9.428, 12.702], [3.405, 4.575, 12.761], [3.962, 6.274, 6.012], [1.108, 8.76, 8.121], [2.479, 8.022, 10.245], [6.443, 4.4, 7.505], [5.823, 9.786, 6.555], [7.312, 9.922, 5.966], [7.281, 10.314, 10.822], [1.628, 7.661, 5.785], [4.816, 4.675, 13.562], [6.235, 3.456, 11.374], [0.986, 2.712, 8.613], [5.941, 8.342, 9.113], [6.418, 5.698, 6.513], [5.719, 9.681, 8.184], [3.28, 10.444, 10.962], [0.991, 0.106, 12.025], [4.353, 1.982, 8.191], [0.433, 1.247, 6.129], [5.031, 0.62, 6.082], [8.786, 10.09, 6.519], [9.893, 10.5, 11.92], [5.053, 8.535, 10.419], [3.801, 8.323, 12.604], [1.553, 7.498, 9.023], [9.752, 8.802, 6.256], [9.444, 0.815, 5.667], [1.853, 4.984, 5.69], [2.534, 3.868, 11.613], [0.136, 5.14, 10.319], [5.136, 7.787, 13.388], [9.331, 1.407, 12.569], [2.403, 2.308, 12.044], [7.344, 9.81, 12.395], [5.195, 2.566, 10.537], [0.121, 3.906, 9.26], [8.699, 10.322, 8.134], [7.562, 8.288, 9.364], [6.417, 5.012, 10.801], [5.797, 3.551, 12.895], [0.407, 6.595, 9.679], [1.531, 1.641, 9.744], [2.088, 3.343, 7.624], [1.148, 4.72, 11.51], [8.306, 9.759, 9.617], [4.379, 3.199, 9.286], [7.747, 3.043, 10.882], [7.005, 0.594, 13.381], [5.295, 6.881, 6.655], [5.936, 9.065, 20.968], [7.787, 0.552, 26.688], [7.459, 9.302, 24.875], [4.784, 5.696, 22.546], [7.339, 0.513, 21.29], [0.854, 7.654, 22.995], [10.228, 0.556, 26.637], [4.931, 9.308, 24.678], [4.002, 5.067, 20.657], [2.235, 3.996, 21.262], [1.097, 4.052, 25.164], [2.536, 4.05, 26.69], [4.978, 7.556, 26.637], [8.933, 5.802, 26.264], [8.819, 4.193, 22.355], [7.787, 4.052, 26.692], [2.21, 2.302, 24.876], [9.855, 2.415, 22.56], [7.554, 7.573, 21.45], [0.672, 2.404, 21.0], [7.258, 3.844, 20.978], [8.778, 0.666, 22.751], [2.537, 0.551, 26.69], [8.584, 2.202, 20.674], [0.888, 2.56, 17.249], [0.807, 0.638, 22.992], [7.459, 2.303, 24.876], [3.682, 5.801, 26.265], [3.683, 9.3, 26.263], [6.347, 4.053, 25.165], [0.817, 4.003, 23.012], [10.231, 5.871, 22.602], [9.955, 9.323, 22.589], [2.209, 9.302, 24.875], [8.52, 9.33, 21.064], [6.063, 7.559, 23.044], [6.35, 5.853, 21.145], [3.292, 2.22, 21.022], [9.303, 6.508, 20.957], [3.517, 0.487, 22.848], [6.101, 4.005, 22.921], [3.383, 9.598, 20.784], [4.655, 2.265, 22.58], [1.096, 0.552, 25.164], [8.933, 2.302, 26.265], [10.228, 4.057, 26.634], [10.182, 2.309, 24.68], [8.805, 7.6, 23.021], [7.788, 7.552, 26.689], [1.097, 7.552, 25.162], [8.932, 9.302, 26.264], [2.537, 7.55, 26.688], [10.181, 9.311, 24.678], [10.181, 5.81, 24.678], [4.633, 9.229, 22.586], [0.536, 7.253, 19.342], [9.154, 0.962, 18.329], [2.04, 7.706, 20.926], [2.209, 5.8, 24.875], [2.041, 0.611, 21.342], [6.347, 7.552, 25.164], [6.074, 2.211, 21.107], [6.346, 0.551, 25.163], [6.077, 0.425, 22.939], [7.46, 5.801, 24.878], [10.228, 7.557, 26.634], [3.569, 7.452, 22.37], [3.682, 2.301, 26.266], [4.932, 2.307, 24.681], [4.977, 4.056, 26.636], [4.978, 0.553, 26.636], [4.931, 5.81, 24.68], [10.082, 2.613, 14.658], [1.489, 0.088, 16.25], [9.703, 6.94, 15.833], [0.86, 9.38, 21.095], [9.505, 6.405, 18.968], [4.438, 4.875, 17.656], [6.154, 4.025, 16.628], [1.716, 3.96, 19.189], [10.291, 2.703, 19.038], [3.602, 7.411, 19.558], [2.324, 0.842, 17.521], [0.613, 7.71, 15.305], [5.603, 7.648, 18.092], [7.752, 6.951, 19.315], [7.432, 3.037, 14.799], [9.142, 7.704, 17.455], [1.454, 0.867, 19.137], [6.62, 7.692, 16.265], [10.265, 5.609, 17.283], [4.833, 4.296, 15.13], [7.016, 9.619, 16.833], [3.54, 4.034, 22.886], [6.554, 2.012, 17.133], [2.609, 4.025, 17.418], [6.653, 0.22, 19.19], [1.58, 4.479, 15.789], [8.34, 1.656, 14.217], [3.467, 2.247, 17.075], [9.461, 4.548, 19.444], [9.602, 5.228, 14.932], [5.303, 5.85, 19.232], [7.536, 0.624, 17.646], [8.551, 0.713, 15.675], [1.38, 5.828, 21.336], [10.313, 3.835, 15.943], [3.679, 10.187, 17.925], [6.561, 4.253, 19.053], [5.176, 8.063, 14.988], [4.72, 9.072, 19.228], [9.06, 3.361, 17.147], [8.271, 7.685, 15.0], [7.029, 5.722, 16.546]]}, "structure_after_r2SCAN": {"cell_angstrom": [10.5, 10.5, 32.0], "elements": "O Si O Si O O O Si Si Si Si O O O O O O O Si O O O O O O O O Si Si O O O Si Si Si Si O O O O O Si O Si Si O O Si O O O Si Si Si O O Si O O O O O O O O O O Si Si O O Si O O O Hf Hf O O O O Hf Hf O O Hf O O O Hf Hf O Hf O O O O O O Hf Hf Hf O Hf Hf O O O O O O O O O Hf Hf Hf O O O O Hf Hf O O O Hf O O Hf O Hf Hf O Hf O O O O Hf O O O O O O W O W O Zr O Zr O W O O O O O O Zr O O O O O Zr O O W O O O Zr W O O W O O O Zr O O O", "tags": "000111001000100001110011001000101100001100001110000111111100111110111110122111221122221221111121112222111211111111122221222222111121212122122222111111111111111111111111111111111111111111", "positions_angstrom": [[5.39, 8.342, 5.942], [2.246, 3.444, 6.025], [2.34, 6.485, 8.009], [3.619, 8.912, 11.024], [9.067, 5.333, 10.742], [6.4, 8.783, 12.702], [1.194, 2.421, 5.308], [0.856, 8.887, 6.524], [7.803, 4.555, 10.158], [4.861, 2.137, 6.64], [2.404, 6.354, 6.38], [0.125, 1.775, 7.633], [9.802, 9.841, 10.32], [1.341, 10.381, 6.086], [5.27, 7.155, 8.257], [6.27, 3.005, 6.652], [5.158, 4.375, 8.5], [3.095, 3.919, 10.049], [2.125, 1.016, 11.129], [5.282, 6.392, 13.203], [3.773, 2.955, 5.733], [7.704, 4.504, 8.536], [8.969, 9.542, 12.694], [3.315, 4.749, 12.692], [3.962, 6.274, 6.012], [1.108, 8.76, 8.121], [2.486, 8.065, 10.228], [6.443, 4.4, 7.505], [5.823, 9.786, 6.555], [7.312, 9.922, 5.966], [7.379, 10.38, 10.748], [1.628, 7.661, 5.785], [4.709, 4.908, 13.507], [6.164, 3.539, 11.416], [0.986, 2.712, 8.613], [5.941, 8.342, 9.113], [6.418, 5.698, 6.513], [5.719, 9.681, 8.184], [3.372, 10.517, 10.843], [1.122, 0.015, 11.944], [4.353, 1.982, 8.191], [0.433, 1.247, 6.129], [5.031, 0.62, 6.082], [8.786, 10.09, 6.519], [10.024, 10.448, 11.819], [5.064, 8.518, 10.422], [3.781, 8.511, 12.595], [1.553, 7.498, 9.023], [9.752, 8.802, 6.256], [9.444, 0.815, 5.667], [1.853, 4.984, 5.69], [2.503, 3.902, 11.594], [0.104, 5.138, 10.311], [5.132, 7.999, 13.364], [9.579, 1.459, 12.32], [2.441, 2.333, 12.039], [7.403, 9.954, 12.336], [5.171, 2.607, 10.556], [0.121, 3.906, 9.26], [8.699, 10.322, 8.134], [7.562, 8.267, 9.359], [6.379, 5.068, 10.785], [5.622, 3.7, 12.902], [0.42, 6.594, 9.697], [1.533, 1.659, 9.746], [2.088, 3.343, 7.624], [1.074, 4.679, 11.516], [8.354, 9.708, 9.592], [4.366, 3.207, 9.284], [7.68, 3.095, 10.956], [7.13, 0.826, 13.208], [5.295, 6.881, 6.655], [5.791, 9.84, 20.792], [7.604, 1.314, 26.517], [7.275, 10.064, 24.704], [4.577, 6.48, 22.399], [7.164, 1.269, 21.073], [0.655, 8.406, 22.833], [10.044, 1.319, 26.466], [4.747, 10.071, 24.508], [3.646, 5.932, 20.548], [1.972, 4.757, 21.163], [0.913, 4.814, 24.993], [2.353, 4.813, 26.519], [4.794, 8.319, 26.466], [8.749, 6.564, 26.093], [8.62, 4.91, 22.193], [7.603, 4.814, 26.522], [2.026, 3.064, 24.705], [9.656, 3.139, 22.399], [7.355, 8.339, 21.247], [0.456, 3.09, 20.829], [7.058, 4.63, 20.762], [8.579, 1.419, 22.561], [2.354, 1.313, 26.519], [8.383, 2.951, 20.463], [0.808, 3.273, 17.178], [0.62, 1.387, 22.832], [7.276, 3.066, 24.706], [3.498, 6.564, 26.094], [3.499, 10.063, 26.093], [6.163, 4.816, 24.994], [0.622, 4.748, 22.848], [9.965, 6.624, 22.43], [9.783, 10.078, 22.416], [2.026, 10.064, 24.704], [8.364, 10.075, 20.895], [5.887, 8.328, 22.867], [6.096, 6.649, 20.929], [3.088, 3.038, 20.881], [8.994, 7.115, 20.753], [3.335, 1.282, 22.697], [5.905, 4.799, 22.725], [3.293, 10.446, 20.612], [4.472, 3.062, 22.41], [0.912, 1.314, 24.994], [8.749, 3.065, 26.094], [10.044, 4.82, 26.463], [9.998, 3.072, 24.509], [8.628, 8.334, 22.81], [7.604, 8.314, 26.518], [0.913, 8.315, 24.991], [8.749, 10.064, 26.093], [2.353, 8.313, 26.517], [9.997, 10.074, 24.507], [9.997, 6.573, 24.508], [4.474, 10.042, 22.413], [0.222, 7.987, 19.17], [9.002, 1.64, 18.208], [1.851, 8.43, 20.811], [2.026, 6.563, 24.704], [1.878, 1.383, 21.168], [6.163, 8.314, 24.993], [5.907, 2.976, 20.954], [6.162, 1.314, 24.992], [5.903, 1.174, 22.755], [7.276, 6.564, 24.707], [10.044, 8.32, 26.464], [3.385, 8.255, 22.213], [3.498, 3.064, 26.095], [4.748, 3.07, 24.51], [4.793, 4.818, 26.466], [4.794, 1.316, 26.465], [4.747, 6.573, 24.509], [10.322, 2.851, 14.46], [1.62, 1.01, 16.068], [9.572, 7.311, 15.555], [0.72, 10.117, 20.942], [9.252, 7.098, 18.77], [3.968, 5.842, 17.566], [5.574, 4.595, 16.838], [1.271, 4.78, 19.137], [9.974, 3.466, 18.886], [3.352, 8.257, 19.402], [2.345, 1.75, 17.422], [0.4, 8.187, 14.965], [5.352, 8.409, 18.0], [7.56, 7.818, 19.086], [7.852, 3.445, 13.93], [8.849, 8.152, 17.145], [1.458, 1.52, 18.987], [6.582, 8.171, 16.316], [10.242, 6.241, 17.162], [4.644, 4.632, 15.088], [6.902, 10.218, 16.695], [3.343, 4.82, 22.754], [6.476, 2.702, 16.864], [2.173, 4.984, 17.369], [6.525, 0.963, 18.963], [1.433, 5.022, 15.521], [8.54, 1.896, 13.875], [3.385, 3.324, 17.215], [8.931, 5.208, 19.215], [9.491, 5.613, 14.698], [4.897, 6.698, 19.125], [7.45, 1.288, 17.372], [8.483, 1.302, 15.567], [1.096, 6.602, 21.179], [10.269, 4.187, 15.62], [3.785, 11.165, 17.71], [6.034, 4.939, 18.957], [5.179, 8.333, 14.945], [4.589, 9.933, 19.054], [9.008, 3.904, 16.86], [8.087, 8.008, 14.827], [6.677, 6.178, 16.596]]}, "run_times": ["melt and quench of 2 cells with the learned potential PET-MAD, 64 runs (186 atoms): 4,592 to 6,851 s each on 4 vCPUs (AMD EPYC).", "r²SCAN relaxation, 128 runs (186 atoms): 148 to 1,033 s each on 16 vCPUs (AMD EPYC, Intel Xeon).", "HSE06 single point, 4 runs (186 atoms): 611 to 1,264 s each on 16 vCPUs (AMD EPYC, Intel Xeon)."]}